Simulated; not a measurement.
{"formula": "Hg3Bi4Sb2", "space_group": "P-1", "property": "electric field gradients and quadrupole couplings", "method": {"name": "r²SCAN+rVV10", "program": "dft", "known_error": "These runs use's own PAW data, which differ from the ground state's."}, "notes": ["Spin–orbit coupling is left out, which can move the gradients at and beside Hg, Bi and Sb. In our tests it moved some heavy elements' by next to nothing, and Bi's in Bi₂Se₃ by over half."], "caution": "Some of these results are doubtful; see the notes after them.", "values": {"sites": {"Hg1": {"Vzz_1e21_V_per_m2": -19.5, "asymmetry": 0.9, "isotope": "201Hg", "quadrupole_coupling_size_MHz": 182, "highest_NQR_line_MHz": 103}, "Hg2": {"Vzz_1e21_V_per_m2": -13.2, "asymmetry": 0.95, "isotope": "201Hg", "quadrupole_coupling_size_MHz": 123, "highest_NQR_line_MHz": 70.2}, "Hg3": {"Vzz_1e21_V_per_m2": 15.3, "asymmetry": 0.43, "isotope": "201Hg", "quadrupole_coupling_size_MHz": 143, "highest_NQR_line_MHz": 73.8}, "Bi1": {"Vzz_1e21_V_per_m2": 11.2, "asymmetry": 0.5, "Vzz_axis": "at 33° to its shortest bond (to Sb)", "isotope": "209Bi", "quadrupole_coupling_size_MHz": 114, "highest_NQR_line_MHz": 18.6}, "Bi2": {"Vzz_1e21_V_per_m2": 17.2, "asymmetry": 0.15, "Vzz_axis": "at 14° to its shortest bond (to Sb)", "isotope": "209Bi", "quadrupole_coupling_size_MHz": 175, "highest_NQR_line_MHz": 29.2}, "Bi3": {"Vzz_1e21_V_per_m2": 15.4, "asymmetry": 0.18, "Vzz_axis": "at 12° to its shortest bond (to Sb)", "isotope": "209Bi", "quadrupole_coupling_size_MHz": 158, "highest_NQR_line_MHz": 26.2}, "Bi4": {"Vzz_1e21_V_per_m2": 9.04, "asymmetry": 0.8, "Vzz_axis": "towards a neighbouring Sb", "isotope": "209Bi", "quadrupole_coupling_size_MHz": 92.2, "highest_NQR_line_MHz": 14.5}, "Sb1": {"Vzz_1e21_V_per_m2": -6.78, "asymmetry": 0.44, "isotope": "121Sb", "quadrupole_coupling_size_MHz": 89.0, "highest_NQR_line_MHz": 25.8}, "Sb2": {"Vzz_1e21_V_per_m2": -5.93, "asymmetry": 0.97, "isotope": "121Sb", "quadrupole_coupling_size_MHz": 77.8, "highest_NQR_line_MHz": 20.7}}}, "structure": {"cell": {"a": 6.538, "b": 9.267, "c": 9.377, "alpha": 88.94, "beta": 80.73, "gamma": 79.89}, "sites": [["Hg", "2i", 0.0034, 0.3333, 0.171], ["Hg", "2i", 0.2468, 0.0145, 0.4959], ["Hg", "2i", 0.4964, 0.6723, 0.8326], ["Bi", "2i", -0.0216, 0.3429, 0.8296], ["Bi", "2i", -0.0149, 0.0101, 0.1653], ["Bi", "2i", 0.4287, 0.6741, 0.5026], ["Bi", "2i", 0.4451, 0.3315, 0.833], ["Sb", "2i", -0.0212, 0.6609, 0.4968], ["Sb", "2i", 0.4445, 0.9992, 0.1564]], "relaxed_in": "r²SCAN+rVV10", "starting_structure": "a calculated one from the Alexandria database"}, "ground_state": {"method": "r²SCAN+rVV10", "program": "dft", "energy_above_hull_meV_per_atom": null, "magnetic_order": "none"}, "notes_on_the_results": {"notes": ["The gradients are for atoms at rest. Vzz is the tensor's principal value of largest size. A coupling is the size of eQVzz/h, for the isotope's tabulated quadrupole moment Q (Stone, IAEA, INDC(NDS)-0833, 2021, and for Bi arXiv:2503.19488). A site's number counts its element's sites in the structure's order.", "By Löwdin's projections in the DFT code, Bi1's p orbital along the axis of Vzz holds 1.05 electrons, and the two across it 1.12 each on average; Bi2's p orbital along the axis of Vzz holds 0.98 electrons, and the two across it 1.15 each on average; Bi3's p orbital along the axis of Vzz holds 0.98 electrons, and the two across it 1.14 each on average. These counts move charge from anions to cations, so they compare only between sites with like neighbours, and to about 0.03 electron. In our tests an imbalance of under 0.2 electron followed the gradient poorly.", "At Hg1, Hg2, Hg3, Sb1 and Sb2, a coarser mesh of k-points may change the gradient by up to a quarter, or by 0.04 × 10²¹ V/m² where it is small.", "We haven't compared a gradient at Hg1, Hg2 and Hg3 with measurement, so the known error doesn't cover it.", "Where the asymmetry is near 1, Vzz's sign and axis say little.", "The remaining notes are on the crystal's structure and ground state.", "Spin–orbit coupling takes the ground state's density of states at the Fermi level from 0.29 to 0.36 per eV per atom."]}, "run_times": {"this_property": ["r²SCAN+rVV10 single point with electric field gradients (18 atoms, 360 k-points): 1.8 min on 16 vCPUs (Intel Xeon).", "r²SCAN+rVV10 single point with electric field gradients on a coarser k-mesh as a check (18 atoms, 192 k-points): 63 s on 16 vCPUs (Intel Xeon).", "r²SCAN+rVV10 single point (18 atoms, 180 k-points): 35 s on 16 vCPUs (AMD EPYC).", "Together these used 55 vCPU-minutes."]}}